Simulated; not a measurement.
{"step": "BF* → B* + F*", "face": "Rh(111)", "about": "Part of a network of reactions for the thermal atomic layer deposition of Rh on itself. The slab was cut from the crystal at rev-vdW-DF2's lattice (a = 3.811 Å), and is 6.6 Å thick, with its lowest 50% of atoms held. In rev-vdW-DF2's tests of this slab with Cl, CO and an adatom, a finer k-mesh than the energies' moved an energy of adsorption by up to 0.01 eV (0.6%), a wider cell (where the site was the same) by 0.04 eV (2.1%), and more held layers by 0.06 eV (3.0%), where the percentages are of those energies' mean size. The clean slab has no moment in rev-vdW-DF2, but r²SCAN+rVV10 has a magnetic state that is 3 meV an atom lower, which isn't used.", "method": "Plane-wave PAW DFT in our DFT code. rev-vdW-DF2 made the structures and vibrations, from starts that learned potentials proposed, and r²SCAN+rVV10, optB88-vdW and RPBE are single points on those structures. optB88-vdW is close kin to rev-vdW-DF2, so their agreement shows little, and RPBE has no dispersion, so it binds large fragments too weakly. A star marks what is adsorbed. Each fragment is alone in its cell on a clean face, where a film that grows is crowded and rough. Energies are electronic, with no zero-point energy unless they say so. The slab is Rh64, with its lowest 32 atoms held, in a cell of 1.01 nm² by 22.5 Å, with a dipole correction. Its k-mesh is 2×2 shifted for structures and 3×3 shifted for energies, which are extrapolated from a Gaussian smearing of 0.2 eV. Each energy had a search for lower electronic states. rev-vdW-DF2's also tested for a magnet, and the other methods have spin only where it found one. Wavenumbers are with the slab held still, so by the reduced mass the stretch of a bond to one of its atoms is too low, by up to about half where that atom is much the lighter. Reactants and products are each at their lowest found, and apart, from runs that aren't among those timed here. Atoms count as bonded within 1.22 times the sum of their covalent radii plus 0.1 Å, and hollows of different stacking aren't told apart.", "search": "The learned potential PET-MAD began 18 scans and 40 guesses with the bonds half made, and refined the lowest, which it also tried at 24 other places. Another learned potential climbed from 32 copies of the lowest tops. DFT tried 3 of the lowest paths, and a lower one may exist. Moves between sites and conformers are taken to be faster than the step. One calculator jumped between all these structures, which is the likely cause of any warning on its trajectory's energy.", "known_errors": ["Against 15 barriers of small molecules on Ru, Rh, Ir and NiAl, derived from measurements (three are those of functionals that match molecular beams, one of them RPBE), the mean absolute error was 0.41 eV (46% of the mean size) in rev-vdW-DF2, 0.50 (55%) in r²SCAN+rVV10, 0.35 (39%) in optB88-vdW and 0.16 (18%) in RPBE. On average rev-vdW-DF2 put the 7 from the gas 0.56 eV (77%) too low, the 5 splittings on the surface 0.29 eV (31%) too low and the 3 recombinations 0.28 eV (22%) too high. In rev-vdW-DF2, 29 differences between them of over 0.2 eV (0.87 on average) were 58% off, and 86% had the right sign. So rev-vdW-DF2 missed our pass mark (0.2 eV and 25%, with differences under 50% off and 85% right in sign). RPBE met it. Trends between faces are barely tested. No measured case had a halogen, a precursor or a large ligand, or was on Mo or a silicide.", "A random 162 steps were searched again on PET-MAD alone, about three times as hard and from another seed. In rev-vdW-DF2 its top was over 0.1 eV lower (about 14% of a typical barrier) in 24, and that much higher in 11. Only 10 of the lower ones were converged saddles that lead to the products, and those were at most 0.5 eV lower.", "As a test of the program alone, VASP made r²SCAN+rVV10 single points on the same structures for 1099 steps of smaller fragments without spin. Its barriers differed from our DFT code's by a mean 0.004 eV (0.6% of their mean size), and by at most 0.03."], "outcome": "The top is a saddle that was converged on DFT's forces, with a negative curvature along its mode. DFT relaxations from its two sides gave the structures before and after it. Those could stop at 0.05 eV/Å, so either may be a shelf and no true minimum.", "top_above_the_reactants_eV": {"rev-vdW-DF2": 2.58, "r²SCAN+rVV10": 2.55, "optB88-vdW": 2.58, "RPBE": 2.69, "range": "0.14 eV, 5% of their mean size (0.03 eV without RPBE)"}, "reaction_energy_eV": {"rev-vdW-DF2": 2.02, "r²SCAN+rVV10": 1.85, "optB88-vdW": 2.03, "RPBE": 2.21, "range": "0.36 eV, 18% of their mean size (0.18 eV without RPBE)", "signs": "agree"}, "rates": {"about": "By transition-state theory, at kT/h over the highest in free energy of the top and the two sides, with no tunnelling, diffusion or count of equivalent paths. Where two fragments meet, a constant is per site, and is to be multiplied by both coverages. The adsorbate's atoms vibrate harmonically on a rigid slab, with imaginary modes and those under 50 cm⁻¹ raised to that, which understates the entropy of what is loosely bound.", "°C": [200, 300, 400], "forward": {"rev-vdW-DF2_zero_point_change_to_the_top_eV": -0.04, "rev-vdW-DF2_prefactor_over_the_top_at_300_°C_per_s": "5.9e+12", "log10_rate_constant_per_s": {"rev-vdW-DF2": [-14.3, -9.6, -6.2], "r²SCAN+rVV10": [-14.0, -9.3, -6.0], "optB88-vdW": [-14.4, -9.6, -6.3], "RPBE": [-15.5, -10.5, -7.1], "range": [1.5, 1.2, 1.1], "range_without_RPBE": [0.4, 0.3, 0.3]}}, "backward": {"rev-vdW-DF2_zero_point_change_to_the_top_eV": -0.01, "rev-vdW-DF2_prefactor_over_the_top_at_300_°C_per_s": "5.5e+12", "log10_rate_constant_per_s": {"rev-vdW-DF2": [6.9, 7.9, 8.6], "r²SCAN+rVV10": [5.4, 6.7, 7.6], "optB88-vdW": [6.9, 7.9, 8.6], "RPBE": [7.7, 8.6, 9.2], "range": [2.3, 1.9, 1.6], "range_without_RPBE": [1.5, 1.2, 1.0]}}}, "in_rev-vdW-DF2": {"apart": {"BF*": "B to 3 Rh", "B*": "B to 3 Rh", "F*": "F to 3 Rh"}, "along_the_path": {"before": {"eV_against_the_top_on_the_structures_mesh": -2.56, "parting_B1–F2_Å": 1.32, "bonded": "B to 3 Rh"}, "top": {"eV_against_the_top_on_the_structures_mesh": 0.0, "parting_B1–F2_Å": 2.33, "bonded": "B to 3 Rh; F to 1 Rh"}, "after": {"eV_against_the_top_on_the_structures_mesh": -0.47, "parting_B1–F2_Å": 3.45, "bonded": "B to 3 Rh; F to 3 Rh"}}, "at_the_top": {"bonds_to_the_slab_Å": {"B1–Rh(s)": [1.94, 1.94, 2.04], "F2–Rh(s)": [2.03]}, "bader_charge_e": -0.14, "bader_charges_e": {"B1": 0.45, "F2": -0.6}, "work_function_eV": {"clean": 5.43, "with_it": 5.87}, "d_band_centre_of_the_bonded_atoms_when_clean_eV": -1.77, "largest_move_of_a_slab_atom_Å": 0.13, "wavenumbers_cm-1": "152i 55 367 437 508 542", "structure_Å": "B1 0.00 0.00 1.13; F2 -1.87 -1.01 2.08; Rh(s) -1.52 -0.87 0.08; Rh(s) 1.35 -0.89 0.06; Rh(s) -0.10 1.61 0.06"}}, "run_times": ["a search for a fragment's poses with the learned potential PET-MAD (66 atoms): 99 s on 16 vCPUs (AMD EPYC).", "a search for a step's saddles with the learned potential PET-MAD (66 atoms): 447 s on 16 vCPUs (AMD EPYC).", "rev-vdW-DF2 search for a saddle and its ends in our DFT code, with the learned potential PET-MAD choosing the steps, 2 runs (66 atoms): 718 to 1,224 s each on 16 vCPUs (Intel Xeon).", "rev-vdW-DF2 relaxation of a slab in our DFT code (64 atoms): 27 s on 16 vCPUs (AMD EPYC).", "rev-vdW-DF2 single point on a slab in our DFT code, with a search for lower electronic states, 3 runs (64 to 66 atoms): 21 to 357 s each on 16 vCPUs (AMD EPYC).", "r²SCAN+rVV10 single point on a slab in our DFT code, with a search for lower electronic states, 2 runs (64 to 66 atoms): 103 to 114 s each on 16 vCPUs (AMD EPYC).", "optB88-vdW single point on a slab in our DFT code, with a search for lower electronic states, 2 runs (64 to 66 atoms): 43 to 81 s each on 16 vCPUs (AMD EPYC).", "RPBE single point on a slab in our DFT code, with a search for lower electronic states, 2 runs (64 to 66 atoms): 26 to 94 s each on 16 vCPUs (AMD EPYC, Intel Xeon).", "searches for saddles and their ends with a learned potential, and not DFT (66 atoms): 16 s on one shared H100.", "rev-vdW-DF2 force constants of an adsorbate by finite differences in our DFT code (66 atoms): 160 s on 16 vCPUs (AMD EPYC)."]}